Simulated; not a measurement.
{"formula": "C6H16Cu2N2O12", "space_group": "P-1", "property": "magnetic ground state among collinear orders", "method": {"name": "r²SCAN+rVV10", "program": "dft", "known_error": "On insulators without a U in our tests, it told rightly whether a magnet has a net moment or is an antiferromagnet in 124 of 135, missed measured ordered moments by 0.4 μB on average, and gave an order to 9 of 22 that really have none. Its competing phases and elements may have used any of our builds. Put on one zero, their energies agreed within 0.13 meV per atom in nine of ten, but about one magnetic run in fifty ended in another state."}, "notes": ["The moments are spins alone, and a site's is that within a sphere whose radius is about 0.4 of its atom's shortest bond.", "A label such as O1 counts that element's sites, in the structure's order.", "r²SCAN binds monovalent Cu in oxides too weakly against divalent Cu and the metal, by about 0.1 eV for each Cu atom in our test against measurement. So it makes Cu₂O unstable against CuO and Cu, though the real one is stable.", "Without a U, the gap in r²SCAN+rVV10 of a compound with moments on an open d shell can be several times too narrow."], "caution": "Some of these results are doubtful; see the notes after them.", "values": {"magnetic_order": "antiferromagnetic", "kind_of_order_is_decided_in_this_method": true, "net_moment_μB_per_formula_unit": 0.0, "site_moments_μB": {"N": [0.06, -0.06], "Cu": [0.66, -0.66], "O1": [0.05, -0.05], "O3": [0.05, -0.05]}, "list_of_orders": [{"order": "the ground state's order (spins opposed in all of the Cu–Cu pairs at 5.07 Å, all at 5.10 Å, all at 5.22 Å and all at 6.18 Å)", "energy_meV_per_magnetic_atom": -41}, {"order": "spins opposed in all of the Cu–Cu pairs at 5.07 Å, none at 5.10 Å, half at 5.22 Å and none at 6.18 Å", "energy_meV_per_magnetic_atom": -41}, {"order": "spins opposed in all of the Cu–Cu pairs at 5.07 Å, all at 5.10 Å, all at 5.22 Å and none at 6.18 Å", "energy_meV_per_magnetic_atom": -41}, {"order": "spins opposed in all of the Cu–Cu pairs at 5.07 Å, none at 5.10 Å, half at 5.22 Å and all at 6.18 Å", "energy_meV_per_magnetic_atom": -41}, {"order": "parallel spins", "energy_meV_per_magnetic_atom": 0}]}, "structure": {"cell": {"a": 6.68, "b": 7.195, "c": 7.797, "alpha": 74.03, "beta": 89.75, "gamma": 67.2}, "sites": [["N", "2i", 0.0608, 0.3856, 0.328], ["H", "2i", 0.1057, 0.7483, 0.7975], ["H", "2i", 0.1398, 0.0688, 0.3381], ["H", "2i", 0.2968, 0.8707, 0.0783], ["H", "2i", 0.322, 0.1081, 0.7881], ["H", "2i", 0.3364, 0.7052, 0.5383], ["H", "2i", 0.4336, 0.1564, 0.6096], ["H", "2i", 0.412, 0.845, 0.6301], ["H", "2i", 0.5111, 0.674, 0.0662], ["Cu", "2i", 0.2353, 0.5363, 0.2348], ["C", "2i", 0.0224, 0.5835, 0.5272], ["C", "2i", 0.0596, 0.2297, 0.2465], ["C", "2i", 0.1834, 0.2476, 0.083], ["O", "2i", 0.1333, 0.6734, 0.4306], ["O", "2i", 0.1945, 0.1334, 0.9859], ["O", "2i", 0.268, 0.3845, 0.0506], ["O", "2i", 0.3814, 0.7173, 0.1308], ["O", "2i", 0.3905, 0.0525, 0.6919], ["O", "2i", 0.4633, 0.72, 0.5853]], "relaxed_in": "r²SCAN+rVV10", "starting_structure": "a measured one from the Crystallography Open Database"}, "ground_state": {"method": "r²SCAN+rVV10", "program": "dft", "energy_above_hull_meV_per_atom": 108}, "notes_on_the_results": {"notes": ["By their coarse meshes of k-points, the list's energies can be several meV off.", "Some of its opposed spins lie within one molecule or ion, so they may only be paired there, with no long-range order.", "Its volume ends 6% smaller than in the measured structure from which it began. The calculation leaves out thermal and zero-point expansion.", "Spins are opposed in all of the Cu–Cu pairs at 5.07 Å and in all at 5.10 Å. The spins form alternating (001) layers, 3.5 to 3.9 Å apart.", "This is the lowest state found from 17 collinear starts. The list's distances and energies, per Cu, are from rougher runs with fewer k-points, on the structure relaxed from parallel spins. With the two compared states relaxed and with the full k-points, this state lies 42 meV per Cu below parallel spins. The list leaves out further states, from −41 up."]}}